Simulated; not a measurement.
{"formula": "CaBi2O(BO3)2", "space_group": "Pnma", "property": "large polarons", "method": {"name": "r²SCAN+rVV10, by Fröhlich's model and Feynman's solution of it, from the band masses, the Born charges and the vibrations at Γ, with the response to a field in r²SCAN", "program": "dft", "known_error": "In our tests on six simple semiconductors and halides, the electrons' coupling lay within 20% of the value that follows from measurements in five (listed by Devreese, arXiv:cond-mat/0004497) and was half of it in CuCl (whose measured phonon we took from memory), and holes, edges of d or f bands and compounds of Pb, Bi or Po weren't tested."}, "notes": ["Spin–orbit coupling is left out. Where an edge is made of the levels of Bi, other than s levels, it can change that carrier's mass severalfold, and the other values change with the mass.", "Masses are in electron masses, at the polar phonons' energy from each band edge, and α is the Fröhlich coupling. The model leaves out short-range forces, which can trap a carrier whatever its α.", "Here k is in the reciprocal vectors of the cell that is given.", "The remaining notes are on the crystal's structure and ground state.", "Without spin–orbit coupling, a wide gap in r²SCAN+rVV10 of an oxide of Bi is typically within about 10% of the measured edge of absorption.", "With spin–orbit coupling a gap in r²SCAN+rVV10 is usually too narrow, so it needn't be nearer the real one than the gap without."], "caution": "The crystal's structure or ground state is in some doubt; see the notes after the results.", "values": {"electron_frohlich_coupling": 2.53, "electron_polaron_binding_meV": 128, "electron_polaron_mass_m_e": 1.0, "hole_frohlich_coupling": 2.93, "hole_polaron_binding_meV": 150, "hole_polaron_mass_m_e": 1.6, "mean_longitudinal_polar_phonon_meV": 50}, "structure": {"cell": {"a": 8.856, "b": 12.453, "c": 5.443}, "sites": [["Ca", "4c", 0.168, 0.25, 0.0462], ["Bi", "8d", 0.1711, 0.589, 0.0611], ["B", "8d", 0.017, 0.1191, 0.5106], ["O", "4c", 0.366, 0.25, 0.4682], ["O", "8d", 0.0933, 0.1094, 0.2952], ["O", "8d", 0.1028, 0.1212, 0.7259], ["O", "8d", 0.1366, 0.6219, 0.4636]], "relaxed_in": "r²SCAN+rVV10", "starting_structure": "a calculated one from the Materials Project"}, "ground_state": {"method": "r²SCAN+rVV10", "program": "dft", "energy_above_hull_meV_per_atom": 0, "magnetic_order": "none"}, "notes_on_the_results": {"notes": ["ε∞ is 4.29 and ε₀ is 19.3, and 1/ε∞ − 1/ε₀, as a mean over directions, is 0.180. The longitudinal polar modes that screen most lie between 23 and 151 meV. One mean stands for them only roughly.", "Electrons, at Γ: the conductivity mass is 0.56, and α uses ⟨√m⟩² = 0.65. Summed over the polar modes, α is 2.53, and with a mean phonon of 49 meV the length √(ħ/2mω) is 11.0 Å. The polaron is bound by 128 meV, and its mass is 1.0. With the band's anisotropy, the coupling is taken to add to the polaron's mass as α = 2.97 would in a round band. By direction and band, the masses run from about 0.29 to 1.6 or more, so one mass stands for them only roughly.", "Holes, at Γ: the conductivity mass is 0.80, and α uses ⟨√m⟩² = 0.87. Summed over the polar modes, α is 2.93, and with a mean phonon of 49 meV the length √(ħ/2mω) is 9.4 Å. The polaron is bound by 150 meV, and its mass is 1.6. By direction and band, the masses run from about 0.47 to 1.6 or more, so one mass stands for them only roughly. Another valley at the zone-boundary point k = (0.5, 0, 0.5), 0.13 eV further from the gap, is left out.", "The remaining notes are on the crystal's structure and ground state.", "The ground state's band edges weren't searched for again with spin–orbit coupling, so its gap with that may be too wide."]}, "run_times": {"this_property": ["r²SCAN+rVV10 finite-difference Γ-point phonons with their ground state (48 atoms, 24 k-points): 9.8 min on 16 vCPUs (Intel Xeon).", "r²SCAN DFPT permittivity and Born charges with their ground state (48 atoms, 24 k-points, further k-points of its own for the field's response): 2.5 min on 4 vCPUs (AMD EPYC 9R45).", "r²SCAN+rVV10 single point with band energies, 4 runs (48 atoms, 24 k-points): from 16 s (bands at 4 k-points) to 34 s (bands at 56 k-points) on 16 vCPUs (Intel Xeon), summing to 86 s.", "Together these used 3.2 vCPU-hours."]}}